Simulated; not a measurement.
{"formula": "Ti4MoC4N", "space_group": "R-3m", "property": "plasma frequency and Fermi velocity", "method": {"name": "r²SCAN", "program": "The DFT code and BoltzTraP2 26.3.1", "known_error": "In our tests on 28 metals, its plasma frequencies missed the measured ones by 13% in the median and were mostly too high, most of all in the magnets Fe and FeSn, at 1.7 and 2.6 times the measured."}, "notes": ["BoltzTraP2 interpolated the bands from 1633 irreducible k-points. The sums over the Fermi surface are at 300 K, without spin–orbit coupling. The plasma frequency is Drude's, unscreened. All electrons are taken to have one mean free path λ, which isn't calculated. Correlations that make electrons heavier are left out."], "structure": {"cell": {"a": 3.044, "c": 37.429}, "sites": [["Ti", "6c", 0, 0, 0.1999], ["Ti", "6c", 0, 0, 0.4005], ["Mo", "3a", 0, 0, 0], ["C", "6c", 0, 0, 0.1009], ["C", "6c", 0, 0, 0.2995], ["N", "3b", 0, 0, 0.5]], "relaxed_in": "r²SCAN", "starting_structure": "a calculated one, made by putting other elements into a structure from the Materials Project or the Crystallography Open Database and relaxing it with the learned potential PET-OMat"}, "values": {"plasma_frequency_eV": 4.16, "rms_fermi_velocity_1e5_m_per_s": 4.36, "resistivity_times_mean_free_path_1e-16_ohm_m2": 13.3, "lowest_plasma_frequency_eV": 3.71, "highest_plasma_frequency_eV": 4.37, "resistivity_times_mean_free_path_along_best_axis_1e-16_ohm_m2": 12.2, "resistivity_times_mean_free_path_along_worst_axis_1e-16_ohm_m2": 16.1}, "ground_state": {"method": "r²SCAN", "program": "dft", "energy_above_hull_meV_per_atom": 57, "magnetic_order": "none"}, "notes_on_the_results": {"notes": ["The plasma frequency is 4.37 eV in the ab plane and 3.71 along c, with a root mean square of 4.16. On their own k-mesh, these sums have 0.35 states per eV and atom at the Fermi level.", "The resistivity times λ is 12.2 × 10⁻¹⁶ Ω m² in the ab plane and 16.1 along c, with a harmonic mean of 13.3."]}, "run_times": {"this_property": ["r²SCAN single point with band energies (10 atoms, 578 k-points, bands at 72 k-points): 7 s on 4 vCPUs (AMD EPYC).", "r²SCAN single point with band energies, 6 runs (10 atoms, 578 k-points): from 6 s (bands at 228 k-points) to 23 s (bands at 1,633 k-points) on 16 vCPUs (AMD EPYC), summing to 71 s.", "BoltzTraP2, band interpolation and Boltzmann transport, 4 runs (10 atoms, 6 bands): from 5 s (72 irreducible k-points) to 17 s (1,633 irreducible k-points) on 4 vCPUs (AMD EPYC), summing to 33 s.", "Together these used 22 vCPU-minutes."]}}